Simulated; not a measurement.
{"formula": "BaSnV2O8", "space_group": "C2/m", "property": "large polarons", "method": {"name": "r²SCAN, by Fröhlich's model and Feynman's solution of it, from the band masses, the Born charges and the vibrations at Γ", "program": "dft", "known_error": "In our tests on six simple semiconductors and halides, the electrons' coupling lay within 20% of the value that follows from measurements in five (listed by Devreese, arXiv:cond-mat/0004497) and was half of it in CuCl (whose measured phonon we took from memory), and holes, edges of d or f bands and compounds of Pb, Bi or Po weren't tested."}, "notes": ["Spin–orbit coupling is left out. Where an edge is made of the levels of Sn, other than s levels, it can change that carrier's mass severalfold, and the other values change with the mass.", "Masses are in electron masses, at the polar phonons' energy from each band edge, and α is the Fröhlich coupling. The model leaves out short-range forces, which can trap a carrier whatever its α.", "Here k is in the reciprocal vectors of the cell that is given.", "The remaining notes are on the crystal's structure and ground state.", "In our tests on thirteen oxides of pentavalent V, the gap in r²SCAN was from 13% narrower than the measured one to 30% wider, and more often wider."], "structure": {"cell": {"a": 8.68, "b": 5.67, "c": 7.754, "beta": 93.83}, "sites": [["Ba", "2a", 0, 0, 0], ["Sn", "2c", 0, 0, 0.5], ["V", "4i", 0.3736, 0, 0.7109], ["O", "4i", 0.2324, 0, 0.55], ["O", "4i", 0.3087, 0, 0.9066], ["O", "8j", 0.0158, 0.2444, 0.3065]], "relaxed_in": "r²SCAN", "starting_structure": "a calculated one, made by putting other elements into a structure from the Materials Project or the Crystallography Open Database and relaxing it with the learned potential PET-OMat"}, "values": {"electron_frohlich_coupling": 7.82, "electron_polaron_binding_meV": null, "electron_polaron_mass_m_e": null, "hole_frohlich_coupling": 6.88, "hole_polaron_binding_meV": null, "hole_polaron_mass_m_e": null, "mean_longitudinal_polar_phonon_meV": 39}, "ground_state": {"method": "r²SCAN", "program": "dft", "energy_above_hull_meV_per_atom": 0, "magnetic_order": "none"}, "notes_on_the_results": {"notes": ["ε∞ is 3.43 and ε₀ is 11.2, and 1/ε∞ − 1/ε₀, as a mean over directions, is 0.198. The longitudinal polar modes that screen most lie between 8 and 121 meV. One mean stands for them only roughly.", "Electrons, at a point near k = (0, 0.61, 0): the conductivity mass is 2.9, and α uses ⟨√m⟩² = 3.7. Summed over the polar modes, α is 7.82, and with a mean phonon of 40 meV the length √(ħ/2mω) is 5.0 Å. The polaron is bound by 375 meV, and its mass is 190. With the band's anisotropy, the coupling adds to the polaron's mass, to first order, as α = 11.17 would in a round band. By direction and band, the masses run from about 1.3 to 42 or more, so one mass stands for them only roughly. The polaron's binding and mass count as no value, since so strongly coupled a carrier may well trap itself and hop, which a large polaron's model doesn't describe. Many carriers would lie further from the edge than the band was followed, so the conductivity mass and the polaron's mass are rough.", "Holes, at the zone-boundary point k = (0, 0, 0.5): the conductivity mass is 2.5, and α uses ⟨√m⟩² = 2.8. Summed over the polar modes, α is 6.88, and with a mean phonon of 40 meV the length √(ħ/2mω) is 5.8 Å. The polaron is bound by 316 meV, and its mass is 61. With the band's anisotropy, the coupling adds to the polaron's mass, to first order, as α = 9.34 would in a round band. By direction and band, the masses run from about 1.1 to 13 or more, so one mass stands for them only roughly. The polaron's binding and mass count as no value, since so strongly coupled a carrier may well trap itself and hop, which a large polaron's model doesn't describe.", "Each band within 0.12 eV of an edge is calculated out to 0.4 Å⁻¹ from it, and interpolated smoothly between the calculated directions. The conductivity mass is from the carriers' mean squared speed in those bands, by Boltzmann's weights. Their kT is set to two fifths of the phonons' energy, so that a parabolic band's current would be carried at that energy.", "For the coupling and the range of masses, a band is taken as a parabola in each direction, which understates α and the polaron's mass where it flattens further out. Where it doesn't reach the phonons' energy, the parabola is fitted where it comes nearest to that, and is rough. In the coupling, a split-off band counts by its Boltzmann factor at 300 K, or is left out if it's over 0.04 eV away and flat in some direction. A polaron's mass is the conductivity mass times the factor that Feynman's whole solution gives for the ellipsoid that best fits its band."]}, "run_times": {"this_property": ["r²SCAN DFPT Γ-point phonons, permittivity and Born charges with their ground state (12 atoms, 48 k-points, further k-points of its own for the field's response): 24 s on 16 vCPUs (AMD EPYC).", "r²SCAN single point with band energies, 2 runs (12 atoms, 48 k-points): 7 s (bands at 105 k-points) and 10 s (bands at 197 k-points) on 16 vCPUs (AMD EPYC).", "r²SCAN single point with band energies (12 atoms, 48 k-points, bands at 1 k-point): 8 s on 4 vCPUs (Intel Xeon).", "Together these used 11 vCPU-minutes."]}}